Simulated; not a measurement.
{"formula": "Sc2ZrNiCu2Ga3", "space_group": "Amm2", "property": "Bader charges", "method": {"name": "r²SCAN, with Bader's analysis of the density", "program": "our DFT code", "known_error": "In our tests on over 100 crystals, our DFT code's and VASP's mean charges of an element differed by 0.01 e in the median, and by about 0.3 e at most, in perchlorates, where our DFT code's match a calculation with all the electrons."}, "notes": ["A Bader charge is not an oxidation state: in a salt it's usually smaller, and in an alloy it also counts how the atoms share the space.", "Our own script averages the atoms' charges, and gives any maximum of the density on a bond between two like atoms of a non-metal or metalloid to those atoms.", "Electrons between the atoms, as in an electride, count as an atom's unless the density has a maximum there."], "values": {"mean_charges_e": {"Sc": 1.56, "Zr": 1.51, "Ni": -0.92, "Cu": -1.23, "Ga": -0.42}, "mean_basin_volumes_Å3": {"Sc": 11.0, "Zr": 14.6, "Ni": 15.5, "Cu": 18.8, "Ga": 17.8}}, "structure": {"cell": {"a": 3.534, "b": 11.886, "c": 6.814}, "sites": [["Sc", "4d", 0, 0.2009, 0], ["Zr", "2a", 0, 0, 0.3962], ["Ni", "2a", 0, 0, 0.7995], ["Cu", "4e", 0.5, 0.1674, 0.3], ["Ga", "2b", 0.5, 0, 0.0552], ["Ga", "4e", 0.5, 0.1277, 0.6724]], "relaxed_in": "r²SCAN", "starting_structure": "a calculated one from the Open Quantum Materials Database"}, "ground_state": {"method": "r²SCAN", "program": "our DFT code", "energy_above_hull_meV_per_atom": 32, "magnetic_order": "none"}, "run_times": {"this_property": ["Our DFT code, r²SCAN single point with Bader charges (9 atoms, 560 k-points): 57 s on 4 vCPUs (AMD EPYC)."]}}